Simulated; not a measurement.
{"defect": "a dangling bond on Si, backed by three O", "passivant": "OH", "place": "2.6 Å into the amorphous SiO₂ from interface 1, Si(001) under SiO₂", "stack": "SiO₂ on Si(001) (model 2)", "series": ["one dangling bond's passivants (at H141, a dangling bond on Si, backed by three O) in a stack of SiO₂ on Si(001) (model 2), by the passivant", "OH on the dangling bonds in a stack of SiO₂ on Si(001) (model 2)"], "model": "The clean cell has 257 atoms and is 12.2 × 12.2 Å in the plane. It repeats 18 Å of Si and 12 Å of amorphous SiO₂, with no vacuum. In the plane the Si has r²SCAN's lattice constant (a = 5.444 Å). The film is one small, fully bonded network of about 2.2 g/cm³, which stands in for the glass. The channel's atoms with one, two and three bonds to O number 5, 4 and 3 at interface 1, and 3, 4 and 5 at interface 2. The cell is one of 48 networks that were annealed by switching bonds under a model of springs, with six H atoms on chosen sorts of site. The learned potential PET-MAD relaxed the lowest, and r²SCAN chose among eight for a low energy, a clean gap, a small field in the channel and a usual density. The cell was aged until 47 anneals and pushes with PET-MAD proposed nothing that r²SCAN put 0.01 eV lower. r²SCAN then relaxed its atoms and its period. A real interface has many local structures, and this is only one.", "method": "Plane-wave PAW DFT in our DFT code, with waves that fade out about a cutoff of 510 eV and end at 561, the one k-point (¼, ¼, ¼) and 0.01 eV of Gaussian smearing. The meta-GGA r²SCAN and the screened hybrid HSE06 each relaxed all the atoms, at a fixed lattice. The learned potential PET-MAD, which knows no charge, relaxed 12 starts of the bare defect and 48 with the passivant, and proposed their forms. Rough neutral single points, and then the relaxed states' orbitals, suggested which charges could be stable with the Fermi level between about -1.6 and 2.7 eV on HSE06's scale below. No charge past ±4 was tried, nor past ±2 in a cell that differs from the clean one only by an O atom or an added H. r²SCAN relaxed the likeliest forms, and any that were built by rule, with the charge +1, 0 or −1 when bare and 0 with the passivant. In each charge that the passivated one held, it also relaxed any new form among the lowest two that another learned potential found from those forms and 32 or more distortions. For the passivated defect that search had two rounds, whose starts and forms are counted together, repeats included. The second had more and other distortions, and handed up to twice as many forms to r²SCAN. HSE06 relaxed the lowest of them, and further starts. Each charge's lowest state was then solved again with a free spin and a search for lower electronic states. A charge counts only if it stays at the defect, and its periodic images are removed by this study's own solution of Komsa and Pasquarello's model for layered dielectrics. The single points are only of the charges that HSE06 holds. So small a cell can't show a shallow level. A layer's band edges are calculated apart, in the same functional on a k-mesh, and lined up by the potential at its inner atoms. They are the bulk material's, and lack a thin layer's confinement, though a monolayer's are those of the lone sheet. A crystal's have r²SCAN's shift from spin–orbit coupling, which nothing else has, and a glass's lie in the tails of its bands. No energy has vibrations or temperature.", "known_errors": "Against 10 measured activation energies of H₂'s reaction with dangling bonds and of the H's loss, with zero-point terms, HSE06 was 0.35 eV off on average (16% of their size). That missed our marks, but beat predicting no change between like cases. The others' mean misses were: HISS 0.36 eV (17%), r²SCAN 0.39 eV (18%). At the Si and Ge of a channel, its barriers counted from H₂ in the gas were on average 0.33 eV too low (21%), and its energies to free an H atom 0.48 eV too high (18%). Some of the measured barriers count from H₂ dissolved in the oxide, which could move that first error by 0.1 eV (6%) either way. Those are all in Si, SiGe, SiC or SiO₂, and no other material's, passivant's or step's energy was checked. r²SCAN's anharmonic X–H stretches were on average 2.6% from 12 measured ones, some of them on free surfaces. That failed our check, as it did no better between like cases than predicting no change. Against 10 measured levels of dangling bonds at Si and SiC under SiO₂, HSE06 was 0.58 eV off on average (28% of the gap). That failed our check, as it did no better between like cases than predicting no change. On Si its +1/0 levels were on average 0.31 eV too low (28%), and its 0/−1 levels 0.13 eV too high (12%). On SiC those of a C adatom over a second-layer C, which may not be the measured centre, were 2.01 eV too high (62%). Against 46 measured levels of main-group defects in bulk crystals, placed in the middle of such stacks' channels, HSE06 gave a value for 43, and was 0.13 eV off on average (7% of the gap). That missed our marks, but beat predicting no change between like cases. Against 24 measured levels of transition metals placed likewise, HSE06 was 0.18 eV off on average (13% of the gap). That passed our check. Against 9 measured levels in insulators, which are less surely assigned, HSE06 gave a value for 7, and was 0.54 eV off on average (8% of the insulator's calculated gap), mostly too low. That missed our marks, but beat predicting no change between like cases. Against 36 measured valence offsets at insulators, HSE06 was 0.73 eV off on average (36% of their size), mostly too low. That missed our marks, but beat predicting no change between like cases. HSE06's isotropic hyperfine couplings were a median of 22% from 9 measured ones. That missed our marks, but beat predicting no change between like cases. This stack's HSE06 barrier for holes from Si into amorphous SiO₂, as a mean over its interfaces, is 0.73 eV (16%) under the median of 4 laboratories' measurements. This stack's HSE06 barrier for electrons from the valence edge of Si into amorphous SiO₂, as a mean over its interfaces, is 0.51 eV (12%) under the median of 2 laboratories' measurements. A 4×4 k-mesh moved r²SCAN's formation energies of seven defects by up to 0.03 eV (about 1%) in a stack on Si that is 12 Å wide, and a Si vacancy's by 0.18 eV (about 5%) in one of 11 Å. The search for forms had one round unless the method says two, and it can miss a lower one, above all in a glass. After one round, a harder search put some charge over 0.1 eV lower in r²SCAN in 18 of 70 random defects, by 0.55 eV on average (19% of those formation energies) and up to 1.3. After two, a third round did so in 8 of 50 others, by 0.47 eV on average (23% of those formation energies) and up to 1.0. A state with fewer than two unpaired electrons had our DFT code's light search for lower electronic states, and its standard one lowered none of 180 such states. In 139 defects, VASP's r²SCAN levels on the same structures differed by 0.02 eV on average (0.8% of the first layer's HSE06 gap). In 73 cases drawn at random, a wider search from another seed found a passivated form over 0.1 eV lower in r²SCAN for 21, by up to 3.44 eV (74% of its binding energy). In 69 cases, VASP's r²SCAN binding energy on the same structures differed by 0.03 eV on average (0.5%).", "notes": ["The stack was built round an H atom at this site, so a larger passivant may have less room than one that was there as the insulator grew.", "In each charge the search preferred forms in which the passivant stays as a cap on that atom. One with other bonds can be lower.", "Bare: The defect may have further levels in its own layer's wider gap, since a charge whose orbital lies in the bands of Si can't be kept on it here.", "Bare: In charge +1 it lies 1.5 Å into the amorphous SiO₂ from interface 1, Si(001) under SiO₂.", "Bare: At a level outside the gap of Si, one of the two charges would in time give its carrier to those bands. It stays at the defect here, since this thin cell's gap is wider or its own atoms hold it.", "With the passivant: No other charge was run, as no form had an orbital at the defect that could take one in that range. This cell can't show a shallow level.", "With the passivant: The defect may have further levels in its own layer's wider gap, since a charge whose orbital lies in the bands of Si can't be kept on it here.", "With the passivant: In charge 0 it lies 3.8 Å into the amorphous SiO₂ from interface 1, Si(001) under SiO₂."], "conventions": "Edges, levels and orbitals count from each functional's own valence edge of Si, where that layer comes nearest to the bare defect. A built-in field makes that edge vary with depth, which moves any energy that changes the charge. A binding energy is what it takes to remove the passivant, and a reaction energy is negative where passivation gives energy off. An energy at an edge or at mid-gap has the Fermi level there in Si, and each defect in its lowest held charge. Atoms keep their numbers in the clean stack, added ones follow those, and z runs across the layers. Each near atom is at its periodic image nearest the defect, so a bond may cross the cell's edge. An IAO charge is an atom's charge in our DFT code's intrinsic atomic orbitals.", "band_edges_eV": {"HSE06": {"Si": {"valence": 0.0, "conduction": 1.13}, "amorphous SiO₂": {"valence": -3.77, "conduction": 3.71}}, "HISS": {"Si": {"valence": 0.0, "conduction": 1.41}, "amorphous SiO₂": {"valence": -4.26, "conduction": 4.29}}, "TASK": {"Si": {"valence": 0.0, "conduction": 1.0}, "amorphous SiO₂": {"valence": -3.51, "conduction": 4.99}}, "r²SCAN": {"Si": {"valence": 0.0, "conduction": 0.76}, "amorphous SiO₂": {"valence": -3.17, "conduction": 3.2}}, "G₀W₀ from HSE06, in the bulk crystal, on HSE06's scale, with no like correction to the defect's levels": {"known_error": "G₀W₀'s edges aren't shown to be better than the hybrids'. It has no vertex terms or vibrations, its gap of Si is 1.41 eV, or 26% over the 1.12 measured at room temperature, and a start from r²SCAN made seven crystals' gaps 6 to 15% narrower.", "Si": {"valence": -0.55, "conduction": 0.86}}}, "binding_energy_eV": {"against a free OH radical": {"with both in charge 0": {"HSE06": 5.9, "HISS": 6.04, "r²SCAN": 6.0}, "at the valence edge": {"HSE06": 5.89, "HISS": 5.98, "r²SCAN": 6.0}, "at mid-gap": {"HSE06": 5.9, "HISS": 6.04, "r²SCAN": 6.0}, "at the conduction edge": {"HSE06": 5.9, "HISS": 6.04, "r²SCAN": 6.0}}}, "reaction_energy_at_mid-gap_eV": {"exchanging atoms with O₂ molecules and H₂ molecules": {"HSE06": -5.51, "HISS": -5.81, "r²SCAN": -5.55}, "from H₂O, giving off 1/2 H₂": {"HSE06": -2.89, "HISS": -3.05, "r²SCAN": -3.06}}, "effect on the gap of Si": {"bare, it has a deep level in the gap; with the passivant, it is neutral across the gap": ["HSE06", "HISS"], "bare, it is neutral across the gap; with the passivant, it is neutral across the gap": ["r²SCAN"]}, "lowest_held_charges_as_the_Fermi_level_rises_through_that_gap": {"bare": {"HSE06": ["+1", "0"], "HISS": ["+1", "0"], "TASK": ["0"], "r²SCAN": ["0"]}, "passivated": {"HSE06": ["0"], "HISS": ["0"], "r²SCAN": ["0"]}}, "charge_transition_levels_eV": {"bare": {"+1/0": {"HSE06": 0.01, "HISS": 0.06, "TASK": -0.53, "r²SCAN": -0.35}, "0/−1": {"HSE06": 1.5, "HISS": 1.85, "TASK": 1.54, "r²SCAN": 1.25}}, "passivated": "No deep level was found."}, "agreement_of_the_functionals": {"spread_of_the_binding_energy_at_mid-gap": "0.14 eV, or 2% of HSE06's binding energy", "all_give_the_reaction_with_the_elements_one_sign": true, "all_give_one_effect_on_the_gap": false}, "bare_at_mid-gap_in_HSE06": [{"charge": "0", "net_spin_moment_mu_B": 1, "atoms": [{"atom": "Si140", "bonds_angstrom": {"O244": 1.615, "O224": 1.62, "O200": 1.626}, "bond_angles_degrees": [106.1, 107.3, 110.7], "iao_charge": 1.39, "iao_charge_in_the_clean_stack": 1.57}], "largest_move_of_a_host_atom_angstrom": {"within 5 Å": 0.02, "beyond": 0.02}, "hirshfeld_spins": {"Si140": 0.69}, "hyperfine_couplings_MHz": [{"atom": "Si140", "isotope": "Si-29", "isotropic": -1140.9, "principal_values": [-1258.2, -1082.3, -1082.2]}, {"atom": "O200", "isotope": "O-17", "isotropic": -93.4, "principal_values": [-108.2, -86.6, -85.5]}, {"atom": "O244", "isotope": "O-17", "isotropic": -86.1, "principal_values": [-103.2, -78.1, -77.0]}, {"atom": "O224", "isotope": "O-17", "isotropic": -60.5, "principal_values": [-82.4, -50.0, -49.2]}], "localised_orbitals": [{"eV": -0.99, "spin": "up", "filling": 1.0, "share_on_the_near_atoms": 0.47, "largest_shares": {"Si140": 0.29, "O224": 0.04, "O244": 0.04}}], "included_correction_for_periodic_images_eV": 0.0}], "passivated_in_HSE06": [{"charge": "0", "net_spin_moment_mu_B": 0, "atoms": [{"atom": "O258", "bonds_angstrom": {"H259": 0.96, "Si140": 1.608}, "bond_angles_degrees": [121.2], "iao_charge": -0.84}, {"atom": "H259", "bonds_angstrom": {"O258": 0.96}, "iao_charge": 0.4}, {"atom": "Si140", "bonds_angstrom": {"O224": 1.606, "O244": 1.606, "O258": 1.608, "O200": 1.618}, "bond_angles_degrees": [107.4, 108.6, 108.7, 110.1, 110.7, 111.2], "iao_charge": 1.83, "iao_charge_in_the_clean_stack": 1.57}], "new_bonds_angstrom": {"Si140–O258": 1.61, "O258–H259": 0.96}, "largest_move_of_a_host_atom_angstrom": {"within 5 Å": 0.12, "beyond": 0.04}, "included_correction_for_periodic_images_eV": 0.0, "near_atoms_angstrom": {"O258": [-0.08, 0.26, 0.37], "H259": [-0.09, -0.57, 0.85], "Si140": [0.17, 0.31, -1.22], "O244": [-0.86, -0.64, -2.0], "O200": [1.69, -0.1, -1.57], "O224": [-0.05, 1.82, -1.72], "O250": [0.25, -1.67, 2.55], "O204": [-0.66, 1.75, 2.76], "O245": [-2.24, -0.95, 2.42], "O194": [1.69, 0.39, 3.08], "O210": [-1.33, 3.25, 0.58], "O240": [2.76, -1.57, 1.64], "Si130": [1.77, -1.22, 2.87], "Si167": [-1.83, 2.48, 1.91], "O192": [-2.97, 1.41, 1.56], "Si150": [-3.35, -0.15, 1.58], "Si161": [0.96, 3.05, -1.97], "Si146": [-1.94, -0.72, -3.2], "O189": [2.37, 2.73, -1.28], "Si157": [2.55, -0.67, -2.82], "Si158": [-1.23, -1.94, 3.17]}}], "hydrogen's_vibrations_in_r²SCAN": {"charge": "0", "stretches_with_only_that_bond's_atoms_moving_per_cm": [{"bond": "O258–H259", "length_angstrom": 0.964, "with_H": {"harmonic": 3744, "anharmonic_fundamental": 3546}, "with_D": {"harmonic": 2726, "anharmonic_fundamental": 2621}}]}, "higher_forms_with_the_passivant": {"charge 0": {"r²SCAN": [{"eV_higher": 0.16, "net_spin_moment_mu_B": 0, "new_bonds_angstrom": {"Si140–O258": 1.6, "O258–H259": 0.96}}]}}, "run_times": ["r²SCAN relaxation in our DFT code, 6 runs (256 to 257 atoms): 65 to 184 s each on 16 vCPUs (AMD EPYC).", "search of the defect's forms with the learned potential PET-MAD, 3 runs (256 to 258 atoms): 301 to 485 s each on 16 vCPUs (AMD EPYC).", "r²SCAN single point with a search for lower states in our DFT code, 4 runs (256 to 257 atoms): 112 to 200 s each on 16 vCPUs (AMD EPYC).", "r²SCAN rough single points on the proposed forms in our DFT code, 5 runs (256 to 258 atoms): 24 to 123 s each on 16 vCPUs (AMD EPYC, AMD EPYC 9755).", "HSE06 relaxation in our DFT code (257 atoms): 22 s on one H200.", "HSE06 single point with a search for lower states in our DFT code, 4 runs (256 to 257 atoms): 33 to 44 s each on one H200.", "HSE06 relaxation in our DFT code, 4 runs (256 atoms): 235 to 444 s each on 16 vCPUs (AMD EPYC).", "HISS single point with a search for lower states in our DFT code, 4 runs (256 to 257 atoms): 46 to 61 s each on one H200.", "TASK single point with a search for lower states in our DFT code, 4 runs (256 to 257 atoms): 120 to 188 s each on 16 vCPUs (AMD EPYC).", "r²SCAN relaxation in our DFT code, 6 runs (258 atoms): 10 to 14 s each on one H100.", "relaxations with a learned potential, and not DFT, 2 runs (258 atoms): 6 to 13 s each on one shared H100.", "r²SCAN single point with a search for lower states in our DFT code (258 atoms): 12 s on one H100.", "HSE06 relaxation in our DFT code (258 atoms): 17 s on one H100.", "HSE06 single point with a search for lower states in our DFT code (258 atoms): 35 s on one H100.", "HISS single point with a search for lower states in our DFT code (258 atoms): 50 s on one H100.", "r²SCAN displacements of hydrogen in our DFT code (258 atoms): 460 s on 16 vCPUs (AMD EPYC 9755)."]}